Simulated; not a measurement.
{"material": "amorphous Nb₀.₈La₀.₂O₂.₃ on GaN", "family": "amorphous insulators on GaN and silicon carbide", "design": {"channel": "GaN", "host": "Nb", "guest": "La", "share": 0.2, "nitrogen": 0}, "what": "one periodic stack of amorphous Nb₀.₈La₀.₂O₂.₃ and GaN(0001), with two interfaces", "formula": "Ga120La6Nb24H18N120O78", "method": "Quenched from the melt with the learned potential PET-MAD, and partly relaxed in r²SCAN with the channel's inner planes held. The barriers use this stack's line-up, HSE06 edges for the channel, and dielectric-dependent PBE0 edges for the vibrating glass. The channel is two mirrored halves, whose backs are capped with hydrogen and face each other across a gap.", "check_against_measurements": {"summary": "Barriers for holes were compared with 18 photoemission values from three groups, mostly of simple oxides on GaN. A change of insulator within one group's values was 0.63 eV off, against 1.03 eV for predicting no change, but among the metal oxides alone it was hardly better than predicting no change. Barriers for electrons failed the same check (1.6 eV off, no better than no change), and oxynitrides, the interface's own dipole and the other properties are unchecked.", "properties": {"barrier for holes": {"bar": "missed, with an error in a change of 0.63 eV, where 0.5 was allowed and predicting no change gives 1.03", "least_change_taken_as_resolved": "0.65 eV"}}, "failed": {"barrier for electrons": "an error in a change of 1.63 eV, against a bar of 0.50 and 1.60 for predicting no change"}}, "known_limit": "Against 12 measured cases on GaN and SiC, ten of this method's conduction edges were within about 0.8 eV, as often high as low. MgO's was about 3 eV too low, and that of an oxide of Al and Ti 1.5 eV too high. So a change in the barrier for electrons between insulators was no better than predicting none.", "caveats": ["By our own rule, a cell is partly crystallised if its cations' strongest Bragg peak is over half a perfect crystal's. Glassy ones have 0.15 to 0.4 of it, and some lie between.", "The hybrid's gaps of these glasses can miss those of real films by about 2 eV either way. Silica's is 9.9 eV against a measured 8.9 (Afanas'ev and Stesmans, 2000), and MgO's barriers on GaN are 2.3 eV for holes and 0.1 for electrons, against a measured 1.2 and 2.8 (Supardan and colleagues, 2019)."], "quench_ps": 13.8, "partly_crystallised": false, "strongest_bragg_peak_of_the_cations": 0.25, "barriers_ev": {"electrons": 1.02, "holes": 1.087}, "r2scan_gap_at_one_k_point_ev": 2.27, "largest_force_left_ev_angstrom": 0.208, "structure_from_learned_potential": {"lattice_angstrom": [[9.567, 5.524, 0.0], [-9.567, 5.524, 0.0], [0.0, 0.0, 46.857]], "sites_fractional": [["Ga", 0.0003, 0.5004, 0.5987], ["Ga", 0.1623, 0.8316, 0.5981], ["Ga", 0.9979, 0.0022, 0.5994], ["Ga", 0.1641, 0.3331, 0.5968], ["Ga", 0.3341, 0.6676, 0.597], ["Ga", 0.3288, 0.1672, 0.5988], ["Ga", 0.4983, 0.4996, 0.597], ["Ga", 0.6659, 0.8379, 0.5971], ["Ga", 0.5019, 0.0029, 0.5991], ["Ga", 0.6593, 0.3299, 0.6021], ["Ga", 0.8337, 0.6699, 0.6], ["Ga", 0.8348, 0.1709, 0.5983], ["N", 0.1656, 0.6668, 0.5845], ["N", 0.3318, 0.9998, 0.5863], ["N", 0.1649, 0.167, 0.5844], ["N", 0.3327, 0.5005, 0.5845], ["N", 0.4987, 0.836, 0.5845], ["N", 0.4978, 0.3323, 0.5853], ["N", 0.6671, 0.6687, 0.5848], ["N", 0.8323, 0.0037, 0.5849], ["N", 0.6671, 0.1707, 0.5853], ["N", 0.8292, 0.4988, 0.5878], ["N", 0.9975, 0.8333, 0.5851], ["N", 0.9982, 0.3356, 0.5838], ["Ga", 0.1661, 0.6665, 0.5431], ["Ga", 0.3334, 1.0, 0.5439], ["Ga", 0.1664, 0.1663, 0.5432], ["Ga", 0.3333, 0.4999, 0.5429], ["Ga", 0.5, 0.8342, 0.543], ["Ga", 0.5003, 0.3327, 0.5436], ["Ga", 0.6674, 0.667, 0.5433], ["Ga", 0.8338, 0.001, 0.5434], ["Ga", 0.6671, 0.1679, 0.5438], ["Ga", 0.8321, 0.4994, 0.5446], ["Ga", 0.9993, 0.8332, 0.5436], ["Ga", 0.9994, 0.3336, 0.5429], ["N", 0.0, 0.5, 0.5297], ["N", 0.1667, 0.8333, 0.5297], ["N", 0.0, 0.0, 0.5297], ["N", 0.1667, 0.3333, 0.5297], ["N", 0.3333, 0.6667, 0.5297], ["N", 0.3333, 0.1667, 0.5297], ["N", 0.5, 0.5, 0.5297], ["N", 0.6667, 0.8333, 0.5297], ["N", 0.5, 0.0, 0.5297], ["N", 0.6667, 0.3333, 0.5297], ["N", 0.8333, 0.6667, 0.5297], ["N", 0.8333, 0.1667, 0.5297], ["Ga", 0.0, 0.5, 0.4879], ["Ga", 0.1667, 0.8333, 0.4879], ["Ga", 0.0, 0.0, 0.4879], ["Ga", 0.1667, 0.3333, 0.4879], ["Ga", 0.3333, 0.6667, 0.4879], ["Ga", 0.3333, 0.1667, 0.4879], ["Ga", 0.5, 0.5, 0.4879], ["Ga", 0.6667, 0.8333, 0.4879], ["Ga", 0.5, 0.0, 0.4879], ["Ga", 0.6667, 0.3333, 0.4879], ["Ga", 0.8333, 0.6667, 0.4879], ["Ga", 0.8333, 0.1667, 0.4879], ["N", 0.1667, 0.6667, 0.4743], ["N", 0.3333, 1.0, 0.4743], ["N", 0.1667, 0.1667, 0.4743], ["N", 0.3333, 0.5, 0.4743], ["N", 0.5, 0.8333, 0.4743], ["N", 0.5, 0.3333, 0.4743], ["N", 0.6667, 0.6667, 0.4743], ["N", 0.8333, 1.0, 0.4743], ["N", 0.6667, 0.1667, 0.4743], ["N", 0.8333, 0.5, 0.4743], ["N", 0.0, 0.8333, 0.4743], ["N", 1.0, 0.3333, 0.4743], ["Ga", 0.1667, 0.6667, 0.4325], ["Ga", 0.3333, 1.0, 0.4325], ["Ga", 0.1667, 0.1667, 0.4325], ["Ga", 0.3333, 0.5, 0.4325], ["Ga", 0.5, 0.8333, 0.4325], ["Ga", 0.5, 0.3333, 0.4325], ["Ga", 0.6667, 0.6667, 0.4325], ["Ga", 0.8333, 1.0, 0.4325], ["Ga", 0.6667, 0.1667, 0.4325], ["Ga", 0.8333, 0.5, 0.4325], ["Ga", 0.0, 0.8333, 0.4325], ["Ga", 1.0, 0.3333, 0.4325], ["N", 0.0, 0.5, 0.4189], ["N", 0.1667, 0.8333, 0.4189], ["N", 0.0, 0.0, 0.4189], ["N", 0.1667, 0.3333, 0.4189], ["N", 0.3333, 0.6667, 0.4189], ["N", 0.3333, 0.1667, 0.4189], ["N", 0.5, 0.5, 0.4189], ["N", 0.6667, 0.8333, 0.4189], ["N", 0.5, 0.0, 0.4189], ["N", 0.6667, 0.3333, 0.4189], ["N", 0.8333, 0.6667, 0.4189], ["N", 0.8333, 0.1667, 0.4189], ["Ga", 0.0, 0.5, 0.3771], ["Ga", 0.1667, 0.8333, 0.3771], ["Ga", 0.0, 0.0, 0.3771], ["Ga", 0.1667, 0.3333, 0.3771], ["Ga", 0.3333, 0.6667, 0.3771], ["Ga", 0.3333, 0.1667, 0.3771], ["Ga", 0.5, 0.5, 0.3771], ["Ga", 0.6667, 0.8333, 0.3771], ["Ga", 0.5, 0.0, 0.3771], ["Ga", 0.6667, 0.3333, 0.3771], ["Ga", 0.8333, 0.6667, 0.3771], ["Ga", 0.8333, 0.1667, 0.3771], ["N", 0.1667, 0.6667, 0.3634], ["N", 0.3333, 1.0, 0.3634], ["N", 0.1667, 0.1667, 0.3634], ["N", 0.3333, 0.5, 0.3634], ["N", 0.5, 0.8333, 0.3634], ["N", 0.5, 0.3333, 0.3634], ["N", 0.6667, 0.6667, 0.3634], ["N", 0.8333, 1.0, 0.3634], ["N", 0.6667, 0.1667, 0.3634], ["N", 0.8333, 0.5, 0.3634], ["N", 0.0, 0.8333, 0.3634], ["N", 1.0, 0.3333, 0.3634], ["H", 0.3333, 1.0, 0.3417], ["H", 0.1667, 0.1667, 0.3417], ["H", 0.3333, 0.5, 0.3417], ["H", 0.5, 0.8333, 0.3417], ["H", 0.6667, 0.6667, 0.3417], ["H", 0.6667, 0.1667, 0.3417], ["H", 0.8333, 0.5, 0.3417], ["H", 0.0, 0.8333, 0.3417], ["H", 1.0, 0.3333, 0.3417], ["Ga", 0.0029, 0.5018, 0.0006], ["Ga", 0.1696, 0.8363, 0.0014], ["Ga", 0.0025, 0.9998, 0.0023], ["Ga", 0.1672, 0.333, 0.0017], ["Ga", 0.3356, 0.6718, 0.0027], ["Ga", 0.3343, 0.1679, 0.0006], ["Ga", 0.5004, 0.5034, 0.0033], ["Ga", 0.6681, 0.8348, 0.9997], ["Ga", 0.5014, 0.0019, 0.9956], ["Ga", 0.6678, 0.3346, 0.9996], ["Ga", 0.8328, 0.6679, 0.0017], ["Ga", 0.8352, 0.1668, 0.9986], ["N", 0.1664, 0.6684, 0.0148], ["N", 0.3366, 0.0023, 0.0129], ["N", 0.1688, 0.1682, 0.0142], ["N", 0.3327, 0.502, 0.0149], ["N", 0.5036, 0.8386, 0.013], ["N", 0.5016, 0.3344, 0.0145], ["N", 0.6684, 0.6699, 0.0143], ["N", 0.8345, 0.0015, 0.0142], ["N", 0.6679, 0.1672, 0.0118], ["N", 0.8347, 0.4998, 0.0134], ["N", 0.0014, 0.8331, 0.0147], ["N", 0.9992, 0.334, 0.0134], ["Ga", 0.1662, 0.6667, 0.0561], ["Ga", 0.3348, 0.0004, 0.0549], ["Ga", 0.1674, 0.1669, 0.0559], ["Ga", 0.3331, 0.5002, 0.0563], ["Ga", 0.5014, 0.8354, 0.055], ["Ga", 0.5005, 0.333, 0.0558], ["Ga", 0.6674, 0.668, 0.0559], ["Ga", 0.8332, 0.0004, 0.0554], ["Ga", 0.6666, 0.1661, 0.0542], ["Ga", 0.8333, 0.4994, 0.0554], ["Ga", 0.0004, 0.8333, 0.056], ["Ga", 0.999, 0.3329, 0.0553], ["N", 0.0, 0.5, 0.0691], ["N", 0.1667, 0.8333, 0.0691], ["N", 0.0, 0.0, 0.0691], ["N", 0.1667, 0.3333, 0.0691], ["N", 0.3333, 0.6667, 0.0691], ["N", 0.3333, 0.1667, 0.0691], ["N", 0.5, 0.5, 0.0691], ["N", 0.6667, 0.8333, 0.0691], ["N", 0.5, 0.0, 0.0691], ["N", 0.6667, 0.3333, 0.0691], ["N", 0.8333, 0.6667, 0.0691], ["N", 0.8333, 0.1667, 0.0691], ["Ga", 0.0, 0.5, 0.1109], ["Ga", 0.1667, 0.8333, 0.1109], ["Ga", 0.0, 0.0, 0.1109], ["Ga", 0.1667, 0.3333, 0.1109], ["Ga", 0.3333, 0.6667, 0.1109], ["Ga", 0.3333, 0.1667, 0.1109], ["Ga", 0.5, 0.5, 0.1109], ["Ga", 0.6667, 0.8333, 0.1109], ["Ga", 0.5, 0.0, 0.1109], ["Ga", 0.6667, 0.3333, 0.1109], ["Ga", 0.8333, 0.6667, 0.1109], ["Ga", 0.8333, 0.1667, 0.1109], ["N", 0.1667, 0.6667, 0.1245], ["N", 0.3333, 1.0, 0.1245], ["N", 0.1667, 0.1667, 0.1245], ["N", 0.3333, 0.5, 0.1245], ["N", 0.5, 0.8333, 0.1245], ["N", 0.5, 0.3333, 0.1245], ["N", 0.6667, 0.6667, 0.1245], ["N", 0.8333, 1.0, 0.1245], ["N", 0.6667, 0.1667, 0.1245], ["N", 0.8333, 0.5, 0.1245], ["N", 0.0, 0.8333, 0.1245], ["N", 1.0, 0.3333, 0.1245], ["Ga", 0.1667, 0.6667, 0.1663], ["Ga", 0.3333, 1.0, 0.1663], ["Ga", 0.1667, 0.1667, 0.1663], ["Ga", 0.3333, 0.5, 0.1663], ["Ga", 0.5, 0.8333, 0.1663], ["Ga", 0.5, 0.3333, 0.1663], ["Ga", 0.6667, 0.6667, 0.1663], ["Ga", 0.8333, 1.0, 0.1663], ["Ga", 0.6667, 0.1667, 0.1663], ["Ga", 0.8333, 0.5, 0.1663], ["Ga", 0.0, 0.8333, 0.1663], ["Ga", 1.0, 0.3333, 0.1663], ["N", 0.0, 0.5, 0.1799], ["N", 0.1667, 0.8333, 0.1799], ["N", 0.0, 0.0, 0.1799], ["N", 0.1667, 0.3333, 0.1799], ["N", 0.3333, 0.6667, 0.1799], ["N", 0.3333, 0.1667, 0.1799], ["N", 0.5, 0.5, 0.1799], ["N", 0.6667, 0.8333, 0.1799], ["N", 0.5, 0.0, 0.1799], ["N", 0.6667, 0.3333, 0.1799], ["N", 0.8333, 0.6667, 0.1799], ["N", 0.8333, 0.1667, 0.1799], ["Ga", 0.0, 0.5, 0.2217], ["Ga", 0.1667, 0.8333, 0.2217], ["Ga", 0.0, 0.0, 0.2217], ["Ga", 0.1667, 0.3333, 0.2217], ["Ga", 0.3333, 0.6667, 0.2217], ["Ga", 0.3333, 0.1667, 0.2217], ["Ga", 0.5, 0.5, 0.2217], ["Ga", 0.6667, 0.8333, 0.2217], ["Ga", 0.5, 0.0, 0.2217], ["Ga", 0.6667, 0.3333, 0.2217], ["Ga", 0.8333, 0.6667, 0.2217], ["Ga", 0.8333, 0.1667, 0.2217], ["N", 0.1667, 0.6667, 0.2354], ["N", 0.3333, 1.0, 0.2354], ["N", 0.1667, 0.1667, 0.2354], ["N", 0.3333, 0.5, 0.2354], ["N", 0.5, 0.8333, 0.2354], ["N", 0.5, 0.3333, 0.2354], ["N", 0.6667, 0.6667, 0.2354], ["N", 0.8333, 1.0, 0.2354], ["N", 0.6667, 0.1667, 0.2354], ["N", 0.8333, 0.5, 0.2354], ["N", 0.0, 0.8333, 0.2354], ["N", 1.0, 0.3333, 0.2354], ["H", 0.3333, 1.0, 0.2571], ["H", 0.1667, 0.1667, 0.2571], ["H", 0.3333, 0.5, 0.2571], ["H", 0.5, 0.8333, 0.2571], ["H", 0.6667, 0.6667, 0.2571], ["H", 0.6667, 0.1667, 0.2571], ["H", 0.8333, 0.5, 0.2571], ["H", 0.0, 0.8333, 0.2571], ["H", 1.0, 0.3333, 0.2571], ["O", 0.4909, 0.0008, 0.9571], ["O", 0.4273, 0.3843, 0.7529], ["O", 0.4823, 0.3736, 0.9063], ["O", 0.1757, 0.548, 0.8459], ["O", 0.9598, 0.0098, 0.7044], ["O", 0.182, 0.1814, 0.7417], ["O", 0.9934, 0.3766, 0.8023], ["Nb", 0.0319, 0.173, 0.7228], ["La", 0.1216, 0.291, 0.8288], ["O", 0.8156, 0.679, 0.6403], ["Nb", 0.7167, 0.0704, 0.7681], ["O", 0.1828, 0.8362, 0.8564], ["Nb", 0.023, 0.3512, 0.6617], ["O", 0.123, 0.5159, 0.9062], ["O", 0.5689, 0.8926, 0.7698], ["O", 0.7227, 0.0811, 0.8079], ["O", 0.3561, 0.5456, 0.918], ["O", 0.1435, 0.1082, 0.7986], ["O", 0.9991, 0.9991, 0.6373], ["O", 0.2805, 0.5397, 0.7692], ["O", 0.5675, 0.6448, 0.7538], ["Nb", 0.2021, 0.6891, 0.6582], ["O", 0.4644, 0.6568, 0.8148], ["Nb", 0.2879, 0.1821, 0.775], ["O", 0.3144, 0.67, 0.9636], ["O", 0.9139, 0.2051, 0.8588], ["O", 0.139, 0.3384, 0.6351], ["O", 0.8499, 0.5495, 0.8212], ["Nb", 0.6761, 0.1394, 0.6646], ["O", 0.8495, 0.6664, 0.9621], ["Nb", 0.1145, 0.7975, 0.7537], ["O", 0.8826, 0.1022, 0.7522], ["O", 0.0115, 0.7348, 0.9079], ["O", 0.1423, 0.8017, 0.6378], ["O", 0.3497, 0.5485, 0.715], ["O", 0.3283, 0.0941, 0.6911], ["O", 0.026, 0.5236, 0.9593], ["Nb", 0.7299, 0.1299, 0.8536], ["O", 0.8522, 0.1515, 0.9593], ["Nb", 0.6302, 0.3572, 0.8107], ["Nb", 0.278, 0.5595, 0.8813], ["O", 0.6229, 0.2997, 0.6416], ["O", 0.8968, 0.802, 0.8417], ["O", 0.3289, 0.3549, 0.8014], ["O", 0.3348, 0.0963, 0.893], ["O", 0.0477, 0.3688, 0.7348], ["O", 0.3233, 0.1743, 0.6383], ["O", 0.7624, 0.3814, 0.7796], ["O", 0.2964, 0.8217, 0.6846], ["O", 0.8478, 0.2006, 0.6382], ["O", 0.3708, 0.7522, 0.8754], ["Nb", 0.2505, 0.7484, 0.8361], ["O", 0.1663, 0.351, 0.9623], ["O", 0.1794, 0.1554, 0.8598], ["O", 0.5126, 0.5113, 0.6367], ["Nb", 0.8207, 0.7157, 0.8087], ["O", 0.0565, 0.815, 0.7201], ["La", 0.0954, 0.9574, 0.6716], ["Nb", 0.6529, 0.6735, 0.6534], ["O", 0.6513, 0.3495, 0.96], ["O", 0.1374, 0.6934, 0.8022], ["O", 0.8898, 0.976, 0.907], ["O", 0.349, 0.1966, 0.9612], ["O", 0.0037, 0.5715, 0.7542], ["O", 0.3123, 0.4189, 0.8664], ["O", 0.646, 0.1566, 0.7459], ["Nb", 0.4551, 0.2479, 0.6683], ["O", 0.631, 0.6743, 0.6926], ["O", 0.9549, 0.7642, 0.7799], ["O", 0.4989, 0.502, 0.9639], ["O", 0.1561, 0.8252, 0.9614], ["O", 0.3333, 0.677, 0.6367], ["Nb", 0.8545, 0.9941, 0.9443], ["O", 0.6573, 0.9224, 0.8497], ["O", 0.4764, 0.222, 0.7911], ["O", 0.0017, 0.9939, 0.963], ["La", 0.4357, 0.9872, 0.7181], ["O", 0.6547, 0.8238, 0.6366], ["Nb", 0.0029, 0.6794, 0.9441], ["O", 0.5901, 0.2151, 0.6917], ["Nb", 0.9592, 0.5136, 0.794], ["O", 0.2593, 0.9917, 0.761], ["O", 0.638, 0.1051, 0.8877], ["La", 0.046, 0.9298, 0.8785], ["O", 0.7003, 0.271, 0.8361], ["Nb", 0.5411, 0.5236, 0.722], ["Nb", 0.4971, 0.3548, 0.9456], ["O", 0.8549, 0.2865, 0.6862], ["O", 0.4535, 0.3858, 0.6899], ["Nb", 0.3669, 0.2604, 0.8738], ["O", 0.6296, 0.0036, 0.6906], ["O", 0.2538, 0.7483, 0.7401], ["O", 0.4229, 0.8812, 0.8205], ["O", 0.6932, 0.8467, 0.9604], ["La", 0.8082, 0.3832, 0.7263], ["Nb", 0.5845, 0.8527, 0.814], ["Nb", 0.2078, 0.5108, 0.9427], ["O", 0.1194, 0.5358, 0.6879], ["La", 0.4361, 0.9676, 0.9131], ["O", 0.6275, 0.5344, 0.8038], ["Nb", 0.435, 0.5302, 0.7824], ["Nb", 0.2051, 0.5503, 0.7311], ["O", 0.6946, 0.5063, 0.7246], ["O", 0.4936, 0.3112, 0.8453], ["O", 0.0997, 0.2748, 0.6878], ["O", 0.7363, 0.8247, 0.8006], ["O", 0.5402, 0.025, 0.6376], ["O", 0.0268, 0.5087, 0.6385]]}, "structure_after_r2scan": {"lattice_angstrom": [[9.567, 5.524, 0.0], [-9.567, 5.524, 0.0], [0.0, 0.0, 46.857]], "sites_fractional": [["Ga", 0.9987, 0.4953, 0.5989], ["Ga", 0.162, 0.8281, 0.5983], ["Ga", 0.0001, 0.9997, 0.6], ["Ga", 0.1663, 0.3318, 0.596], ["Ga", 0.3343, 0.666, 0.597], ["Ga", 0.3302, 0.1648, 0.5993], ["Ga", 0.4989, 0.5003, 0.5973], ["Ga", 0.6684, 0.8377, 0.5984], ["Ga", 0.5035, 0.0023, 0.5994], ["Ga", 0.6615, 0.3323, 0.5999], ["Ga", 0.8338, 0.6682, 0.5997], ["Ga", 0.836, 0.1689, 0.5982], ["N", 0.1649, 0.6633, 0.5846], ["N", 0.3328, 0.9971, 0.5864], ["N", 0.1665, 0.1648, 0.5846], ["N", 0.3331, 0.5, 0.5842], ["N", 0.5008, 0.8351, 0.5851], ["N", 0.496, 0.3321, 0.5849], ["N", 0.6679, 0.6693, 0.5849], ["N", 0.8346, 0.002, 0.5852], ["N", 0.6686, 0.1697, 0.5853], ["N", 0.8317, 0.4991, 0.5867], ["N", 0.9986, 0.8317, 0.585], ["N", 0.9993, 0.3326, 0.5838], ["Ga", 0.166, 0.6661, 0.5433], ["Ga", 0.3334, 0.9996, 0.5441], ["Ga", 0.1666, 0.1657, 0.5434], ["Ga", 0.3335, 0.5, 0.5428], ["Ga", 0.5006, 0.8341, 0.5434], ["Ga", 0.4993, 0.3329, 0.5435], ["Ga", 0.6675, 0.6674, 0.5435], ["Ga", 0.834, 0.0005, 0.5436], ["Ga", 0.6672, 0.1675, 0.5437], ["Ga", 0.833, 0.5, 0.5443], ["Ga", 0.9995, 0.8331, 0.5437], ["Ga", 0.9995, 0.3334, 0.5428], ["N", 0.0, 0.5, 0.5297], ["N", 0.1667, 0.8333, 0.5297], ["N", 0.0, 0.0, 0.5297], ["N", 0.1667, 0.3333, 0.5297], ["N", 0.3333, 0.6667, 0.5297], ["N", 0.3333, 0.1667, 0.5297], ["N", 0.5, 0.5, 0.5297], ["N", 0.6667, 0.8333, 0.5297], ["N", 0.5, 0.0, 0.5297], ["N", 0.6667, 0.3333, 0.5297], ["N", 0.8333, 0.6667, 0.5297], ["N", 0.8333, 0.1667, 0.5297], ["Ga", 0.0, 0.5, 0.4879], ["Ga", 0.1667, 0.8333, 0.4879], ["Ga", 0.0, 0.0, 0.4879], ["Ga", 0.1667, 0.3333, 0.4879], ["Ga", 0.3333, 0.6667, 0.4879], ["Ga", 0.3333, 0.1667, 0.4879], ["Ga", 0.5, 0.5, 0.4879], ["Ga", 0.6667, 0.8333, 0.4879], ["Ga", 0.5, 0.0, 0.4879], ["Ga", 0.6667, 0.3333, 0.4879], ["Ga", 0.8333, 0.6667, 0.4879], ["Ga", 0.8333, 0.1667, 0.4879], ["N", 0.1667, 0.6667, 0.4743], ["N", 0.3333, 1.0, 0.4743], ["N", 0.1667, 0.1667, 0.4743], ["N", 0.3333, 0.5, 0.4743], ["N", 0.5, 0.8333, 0.4743], ["N", 0.5, 0.3333, 0.4743], ["N", 0.6667, 0.6667, 0.4743], ["N", 0.8333, 1.0, 0.4743], ["N", 0.6667, 0.1667, 0.4743], ["N", 0.8333, 0.5, 0.4743], ["N", 0.0, 0.8333, 0.4743], ["N", 1.0, 0.3333, 0.4743], ["Ga", 0.1667, 0.6667, 0.4325], ["Ga", 0.3333, 1.0, 0.4325], ["Ga", 0.1667, 0.1667, 0.4325], ["Ga", 0.3333, 0.5, 0.4325], ["Ga", 0.5, 0.8333, 0.4325], ["Ga", 0.5, 0.3333, 0.4325], ["Ga", 0.6667, 0.6667, 0.4325], ["Ga", 0.8333, 1.0, 0.4325], ["Ga", 0.6667, 0.1667, 0.4325], ["Ga", 0.8333, 0.5, 0.4325], ["Ga", 0.0, 0.8333, 0.4325], ["Ga", 1.0, 0.3333, 0.4325], ["N", 0.0, 0.5, 0.4189], ["N", 0.1667, 0.8333, 0.4189], ["N", 0.0, 0.0, 0.4189], ["N", 0.1667, 0.3333, 0.4189], ["N", 0.3333, 0.6667, 0.4189], ["N", 0.3333, 0.1667, 0.4189], ["N", 0.5, 0.5, 0.4189], ["N", 0.6667, 0.8333, 0.4189], ["N", 0.5, 0.0, 0.4189], ["N", 0.6667, 0.3333, 0.4189], ["N", 0.8333, 0.6667, 0.4189], ["N", 0.8333, 0.1667, 0.4189], ["Ga", 0.0, 0.5, 0.3771], ["Ga", 0.1667, 0.8333, 0.3771], ["Ga", 0.0, 0.0, 0.3771], ["Ga", 0.1667, 0.3333, 0.3771], ["Ga", 0.3333, 0.6667, 0.3771], ["Ga", 0.3333, 0.1667, 0.3771], ["Ga", 0.5, 0.5, 0.3771], ["Ga", 0.6667, 0.8333, 0.3771], ["Ga", 0.5, 0.0, 0.3771], ["Ga", 0.6667, 0.3333, 0.3771], ["Ga", 0.8333, 0.6667, 0.3771], ["Ga", 0.8333, 0.1667, 0.3771], ["N", 0.1667, 0.6667, 0.3634], ["N", 0.3333, 1.0, 0.3634], ["N", 0.1667, 0.1667, 0.3634], ["N", 0.3333, 0.5, 0.3634], ["N", 0.5, 0.8333, 0.3634], ["N", 0.5, 0.3333, 0.3634], ["N", 0.6667, 0.6667, 0.3634], ["N", 0.8333, 1.0, 0.3634], ["N", 0.6667, 0.1667, 0.3634], ["N", 0.8333, 0.5, 0.3634], ["N", 0.0, 0.8333, 0.3634], ["N", 1.0, 0.3333, 0.3634], ["H", 0.3333, 1.0, 0.3417], ["H", 0.1667, 0.1667, 0.3417], ["H", 0.3333, 0.5, 0.3417], ["H", 0.5, 0.8333, 0.3417], ["H", 0.6667, 0.6667, 0.3417], ["H", 0.6667, 0.1667, 0.3417], ["H", 0.8333, 0.5, 0.3417], ["H", 0.0, 0.8333, 0.3417], ["H", 1.0, 0.3333, 0.3417], ["Ga", 0.0032, 0.5002, 0.0004], ["Ga", 0.1695, 0.8354, 0.0011], ["Ga", 0.0021, 0.999, 0.0021], ["Ga", 0.1677, 0.3318, 0.0018], ["Ga", 0.3352, 0.6707, 0.0014], ["Ga", 0.334, 0.1665, 0.0007], ["Ga", 0.5007, 0.5022, 0.0025], ["Ga", 0.6681, 0.8338, 0.9994], ["Ga", 0.5016, 0.0007, 0.9964], ["Ga", 0.6682, 0.3336, 0.9994], ["Ga", 0.8336, 0.6671, 0.0012], ["Ga", 0.8355, 0.1656, 0.9978], ["N", 0.1671, 0.6676, 0.0145], ["N", 0.3362, 0.0011, 0.0132], ["N", 0.1686, 0.1668, 0.0144], ["N", 0.3333, 0.5019, 0.0145], ["N", 0.5031, 0.836, 0.013], ["N", 0.5019, 0.3337, 0.0144], ["N", 0.6688, 0.6687, 0.014], ["N", 0.8344, 0.0005, 0.014], ["N", 0.6692, 0.1669, 0.0119], ["N", 0.8355, 0.4993, 0.0133], ["N", 0.0015, 0.8322, 0.0146], ["N", 0.9995, 0.3326, 0.0133], ["Ga", 0.1665, 0.6667, 0.0558], ["Ga", 0.3345, 0.0002, 0.055], ["Ga", 0.1672, 0.1667, 0.0559], ["Ga", 0.3332, 0.5005, 0.0559], ["Ga", 0.501, 0.8347, 0.0548], ["Ga", 0.5005, 0.333, 0.0556], ["Ga", 0.6674, 0.6678, 0.0556], ["Ga", 0.833, 0.0004, 0.0552], ["Ga", 0.6669, 0.1662, 0.0542], ["Ga", 0.8334, 0.4994, 0.0552], ["Ga", 0.0003, 0.8331, 0.0559], ["Ga", 0.9989, 0.3327, 0.0552], ["N", 0.0, 0.5, 0.0691], ["N", 0.1667, 0.8333, 0.0691], ["N", 0.0, 0.0, 0.0691], ["N", 0.1667, 0.3333, 0.0691], ["N", 0.3333, 0.6667, 0.0691], ["N", 0.3333, 0.1667, 0.0691], ["N", 0.5, 0.5, 0.0691], ["N", 0.6667, 0.8333, 0.0691], ["N", 0.5, 0.0, 0.0691], ["N", 0.6667, 0.3333, 0.0691], ["N", 0.8333, 0.6667, 0.0691], ["N", 0.8333, 0.1667, 0.0691], ["Ga", 0.0, 0.5, 0.1109], ["Ga", 0.1667, 0.8333, 0.1109], ["Ga", 0.0, 0.0, 0.1109], ["Ga", 0.1667, 0.3333, 0.1109], ["Ga", 0.3333, 0.6667, 0.1109], ["Ga", 0.3333, 0.1667, 0.1109], ["Ga", 0.5, 0.5, 0.1109], ["Ga", 0.6667, 0.8333, 0.1109], ["Ga", 0.5, 0.0, 0.1109], ["Ga", 0.6667, 0.3333, 0.1109], ["Ga", 0.8333, 0.6667, 0.1109], ["Ga", 0.8333, 0.1667, 0.1109], ["N", 0.1667, 0.6667, 0.1245], ["N", 0.3333, 1.0, 0.1245], ["N", 0.1667, 0.1667, 0.1245], ["N", 0.3333, 0.5, 0.1245], ["N", 0.5, 0.8333, 0.1245], ["N", 0.5, 0.3333, 0.1245], ["N", 0.6667, 0.6667, 0.1245], ["N", 0.8333, 1.0, 0.1245], ["N", 0.6667, 0.1667, 0.1245], ["N", 0.8333, 0.5, 0.1245], ["N", 0.0, 0.8333, 0.1245], ["N", 1.0, 0.3333, 0.1245], ["Ga", 0.1667, 0.6667, 0.1663], ["Ga", 0.3333, 1.0, 0.1663], ["Ga", 0.1667, 0.1667, 0.1663], ["Ga", 0.3333, 0.5, 0.1663], ["Ga", 0.5, 0.8333, 0.1663], ["Ga", 0.5, 0.3333, 0.1663], ["Ga", 0.6667, 0.6667, 0.1663], ["Ga", 0.8333, 1.0, 0.1663], ["Ga", 0.6667, 0.1667, 0.1663], ["Ga", 0.8333, 0.5, 0.1663], ["Ga", 0.0, 0.8333, 0.1663], ["Ga", 1.0, 0.3333, 0.1663], ["N", 0.0, 0.5, 0.1799], ["N", 0.1667, 0.8333, 0.1799], ["N", 0.0, 0.0, 0.1799], ["N", 0.1667, 0.3333, 0.1799], ["N", 0.3333, 0.6667, 0.1799], ["N", 0.3333, 0.1667, 0.1799], ["N", 0.5, 0.5, 0.1799], ["N", 0.6667, 0.8333, 0.1799], ["N", 0.5, 0.0, 0.1799], ["N", 0.6667, 0.3333, 0.1799], ["N", 0.8333, 0.6667, 0.1799], ["N", 0.8333, 0.1667, 0.1799], ["Ga", 0.0, 0.5, 0.2217], ["Ga", 0.1667, 0.8333, 0.2217], ["Ga", 0.0, 0.0, 0.2217], ["Ga", 0.1667, 0.3333, 0.2217], ["Ga", 0.3333, 0.6667, 0.2217], ["Ga", 0.3333, 0.1667, 0.2217], ["Ga", 0.5, 0.5, 0.2217], ["Ga", 0.6667, 0.8333, 0.2217], ["Ga", 0.5, 0.0, 0.2217], ["Ga", 0.6667, 0.3333, 0.2217], ["Ga", 0.8333, 0.6667, 0.2217], ["Ga", 0.8333, 0.1667, 0.2217], ["N", 0.1667, 0.6667, 0.2354], ["N", 0.3333, 1.0, 0.2354], ["N", 0.1667, 0.1667, 0.2354], ["N", 0.3333, 0.5, 0.2354], ["N", 0.5, 0.8333, 0.2354], ["N", 0.5, 0.3333, 0.2354], ["N", 0.6667, 0.6667, 0.2354], ["N", 0.8333, 1.0, 0.2354], ["N", 0.6667, 0.1667, 0.2354], ["N", 0.8333, 0.5, 0.2354], ["N", 0.0, 0.8333, 0.2354], ["N", 1.0, 0.3333, 0.2354], ["H", 0.3333, 1.0, 0.2571], ["H", 0.1667, 0.1667, 0.2571], ["H", 0.3333, 0.5, 0.2571], ["H", 0.5, 0.8333, 0.2571], ["H", 0.6667, 0.6667, 0.2571], ["H", 0.6667, 0.1667, 0.2571], ["H", 0.8333, 0.5, 0.2571], ["H", 0.0, 0.8333, 0.2571], ["H", 1.0, 0.3333, 0.2571], ["O", 0.493, 0.9948, 0.9582], ["O", 0.4144, 0.3489, 0.7491], ["O", 0.4744, 0.3561, 0.9063], ["O", 0.1619, 0.5141, 0.8465], ["O", 0.9463, 0.981, 0.7034], ["O", 0.1466, 0.1496, 0.7444], ["O", 0.0052, 0.3396, 0.8001], ["Nb", 0.0064, 0.1463, 0.72], ["La", 0.1206, 0.2557, 0.8294], ["O", 0.8099, 0.6701, 0.6393], ["Nb", 0.7093, 0.0895, 0.7702], ["O", 0.1687, 0.8149, 0.8538], ["Nb", 0.0303, 0.3201, 0.6621], ["O", 0.1117, 0.4818, 0.9062], ["O", 0.5632, 0.898, 0.7709], ["O", 0.7242, 0.0499, 0.8097], ["O", 0.3531, 0.5321, 0.9178], ["O", 0.1378, 0.0695, 0.8], ["O", 0.0089, 0.9914, 0.6378], ["O", 0.2792, 0.5129, 0.7662], ["O", 0.5633, 0.6118, 0.7522], ["Nb", 0.1834, 0.6621, 0.6569], ["O", 0.4558, 0.6293, 0.8111], ["Nb", 0.269, 0.1473, 0.7735], ["O", 0.3131, 0.665, 0.962], ["O", 0.9113, 0.1583, 0.8579], ["O", 0.1522, 0.3323, 0.6348], ["O", 0.8253, 0.4922, 0.816], ["Nb", 0.6837, 0.0741, 0.6664], ["O", 0.8493, 0.6624, 0.9617], ["Nb", 0.0945, 0.7648, 0.7528], ["O", 0.8559, 0.1039, 0.7495], ["O", 0.0122, 0.7206, 0.9074], ["O", 0.1342, 0.7861, 0.6375], ["O", 0.3547, 0.5313, 0.7118], ["O", 0.3543, 0.0665, 0.6905], ["O", 0.0259, 0.5183, 0.9595], ["Nb", 0.7255, 0.0853, 0.8544], ["O", 0.852, 0.1479, 0.9588], ["Nb", 0.6177, 0.3112, 0.8119], ["Nb", 0.2655, 0.5263, 0.8807], ["O", 0.6175, 0.3194, 0.6378], ["O", 0.859, 0.7363, 0.8414], ["O", 0.3159, 0.321, 0.7982], ["O", 0.3692, 0.0823, 0.8932], ["O", 0.0504, 0.3514, 0.7328], ["O", 0.3248, 0.1494, 0.6388], ["O", 0.7548, 0.2911, 0.7817], ["O", 0.2632, 0.7796, 0.6863], ["O", 0.8552, 0.1822, 0.6382], ["O", 0.3526, 0.7217, 0.8748], ["Nb", 0.2406, 0.7207, 0.8371], ["O", 0.1665, 0.3417, 0.9624], ["O", 0.1785, 0.1172, 0.863], ["O", 0.508, 0.5307, 0.6363], ["Nb", 0.7958, 0.6689, 0.8062], ["O", 0.0378, 0.7813, 0.7191], ["La", 0.112, 0.9557, 0.6721], ["Nb", 0.6569, 0.6766, 0.6542], ["O", 0.6518, 0.3452, 0.9599], ["O", 0.1208, 0.6472, 0.8033], ["O", 0.8854, 0.9596, 0.9069], ["O", 0.346, 0.1904, 0.9614], ["O", 0.9771, 0.5323, 0.7546], ["O", 0.3004, 0.3847, 0.8672], ["O", 0.6188, 0.1313, 0.7411], ["Nb", 0.4748, 0.2221, 0.6657], ["O", 0.6367, 0.647, 0.6929], ["O", 0.9431, 0.7352, 0.7797], ["O", 0.4975, 0.4952, 0.9632], ["O", 0.1541, 0.8201, 0.9613], ["O", 0.3275, 0.6701, 0.6365], ["Nb", 0.8529, 0.9889, 0.9437], ["O", 0.6403, 0.8806, 0.848], ["O", 0.4689, 0.1902, 0.7897], ["O", 0.999, 0.9897, 0.9629], ["La", 0.425, 0.9385, 0.72], ["O", 0.6725, 0.8418, 0.6386], ["Nb", 0.0024, 0.6724, 0.9443], ["O", 0.6299, 0.1937, 0.6845], ["Nb", 0.9588, 0.4702, 0.7931], ["O", 0.2416, 0.9579, 0.759], ["O", 0.6455, 0.0564, 0.8903], ["La", 0.0105, 0.8871, 0.8752], ["O", 0.6769, 0.2187, 0.8384], ["Nb", 0.5395, 0.4857, 0.7206], ["Nb", 0.4951, 0.3459, 0.9455], ["O", 0.8692, 0.2005, 0.691], ["O", 0.4679, 0.358, 0.687], ["Nb", 0.3675, 0.2286, 0.8748], ["O", 0.607, 0.9342, 0.6915], ["O", 0.235, 0.7134, 0.7407], ["O", 0.408, 0.846, 0.82], ["O", 0.6917, 0.8425, 0.9601], ["La", 0.8092, 0.3435, 0.7228], ["Nb", 0.5775, 0.8299, 0.8101], ["Nb", 0.206, 0.4991, 0.9424], ["O", 0.1055, 0.4977, 0.6863], ["La", 0.4401, 0.9346, 0.9145], ["O", 0.6115, 0.49, 0.8012], ["Nb", 0.431, 0.5005, 0.7804], ["Nb", 0.2095, 0.5272, 0.7289], ["O", 0.6903, 0.4647, 0.7256], ["O", 0.4871, 0.2869, 0.8442], ["O", 0.1173, 0.2468, 0.6867], ["O", 0.7215, 0.7855, 0.7986], ["O", 0.5445, 0.0231, 0.6381], ["O", 0.0161, 0.4834, 0.6383]]}, "definitions": "The barrier for holes is the channel's valence edge less the insulator's, and that for electrons is the insulator's conduction edge less the channel's. By our own rule, the glass's valence edge passes over one filled level for every 20 anions, which in oxides usually puts it 0.2 to 0.7 eV under the highest, and with nitrogen can put it further. Its conduction edge passes over up to as many empty levels that are spread over fewer than ten atoms.", "run_times": ["r²SCAN and HSE06 on the channel's crystal (4 atoms): 11 s on 16 vCPUs (Intel Xeon).", "melt, quench and vibrations of the glass with PET-MAD, 6 runs (99 atoms): 1,762 to 2,413 s each on 4 vCPUs (AMD EPYC).", "r²SCAN relaxation of the glass in the DFT code, 6 runs (99 atoms): 190 to 1,430 s each on 16 vCPUs (Intel Xeon).", "levels of the glass in the DFT code, once with HSE06 and twice with dielectric-dependent PBE0, 6 runs (99 atoms): 485 to 938 s each on 16 vCPUs (Intel Xeon).", "melt and quench of the insulator on the channel with PET-MAD, 10 runs (276 atoms): 1,165 to 1,788 s each on 16 vCPUs (AMD EPYC).", "r²SCAN relaxation of the stack in the DFT code, 10 runs (366 atoms): 422 to 1,496 s each on 16 vCPUs (Intel Xeon)."]}